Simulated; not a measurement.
{"formula": "V5Fe3", "space_group": "P4/mmm", "property": "magnetocrystalline anisotropy and orbital moments", "method": {"name": "r²SCAN with spin–orbit coupling, in the projected form, by second variation, summed by tetrahedra", "program": "dft", "known_error": "On 20 ferromagnetic metals in our tests, given their measured structures and orders, it had the measured easy direction for 16 and the anisotropy constant within a factor of two for 10, but another order can reverse its sign. r²SCAN has no unique form for spins that can tilt. On 60 random magnets with small cells, in the DFT code but with smearing, older PAW data and coarser k-meshes, the spin–orbit part in its multicollinear form, which we trust less, differed from the projected form's by a median of 21%, and had the other sign for 6. In the projected form, second variation came within 10% of self-consistent runs for 56 of the 58 of those that had both."}, "notes": ["The anisotropy is for 0 K, and includes the dipolar energy. We haven't tested the orbital moments against measurements.", "The remaining notes are on the crystal's structure and ground state.", "r²SCAN puts the magnetic metals Cr, Fe and Co too low in energy beside many of their compounds, so one that has been made can seem unstable, most of all where that element is among its competing phases.", "r²SCAN can give a metal moments that are too large, or that the real one lacks, and can choose the wrong order."], "structure": {"cell": {"a": 2.961, "c": 11.669}, "sites": [["V", "1a", 0, 0, 0], ["V", "2g", 0, 0, 0.248], ["V", "2h", 0.5, 0.5, 0.3762], ["Fe", "1b", 0, 0, 0.5], ["Fe", "2h", 0.5, 0.5, 0.1246]], "relaxed_in": "r²SCAN", "starting_structure": "a calculated one from the Alexandria database"}, "values": {"anisotropy_constant_MJ_per_m3": 0.056, "anisotropy_energy_meV_per_magnetic_atom": 0.0045, "easy_axis": "c", "direction_is_clear_of_the_k_point_error": true, "spin_magnetisation_T": 0.1, "orbital_moments_μB": {"spins along c": {"V1": -0.029, "V2": -0.016, "V3": -0.018, "Fe1": 0.037, "Fe2": 0.04}, "spins along a": {"V1": -0.027, "V2": -0.018, "V3": -0.019, "Fe1": 0.037, "Fe2": 0.039}}}, "ground_state": {"method": "r²SCAN", "program": "dft", "energy_above_hull_meV_per_atom": 19, "magnetic_order": "ferrimagnetic"}, "notes_on_the_results": {"notes": ["In the calculated order, spins are opposed in all of the Fe2–V2 pairs at 2.54 Å and in all of the Fe1–V3 pairs at 2.54 Å. An element's sites are numbered as they come in the structure. The real crystal's pattern can be another.", "Spin–orbit coupling is added to the collinear state by second variation. In r²SCAN the spin moments within atomic spheres are V1 −1.48, V2 −1.11, V3 1.23, Fe1 −2.27, Fe2 2.37 μB. The magnetic atoms are taken to be those of V1, V2, V3, Fe1 and Fe2.", "The easy axis is c. Spins at right angles to it, along a, cost 0.0045 meV per magnetic atom more, so K = 0.056 MJ/m³, to within about 0.010 from the k-points and how they are summed.", "In meV per magnetic atom, the energy along a less that along c is made of +0.0053 from spin–orbit coupling in second variation with smearing, −0.0016 from removing the smearing and +0.0008 from the dipolar fields between the atoms (without a sample's shape). Half the change in each element's spin–orbit energy is V +0.0085, Fe −0.0029. That splits what two elements cause together equally between them, and would add up to the first part if second order were exact.", "Orbital moments are means over a site's atoms, projected on orthogonalised (Löwdin) atomic orbitals, in second variation, and positive where parallel to the atom's spin.", "The anisotropy field 2|K|/M would be 1.36 T and the hardness 2.56, but no field, magnetic hardness or energy product is given as a value where μ₀M is under 0.2 T.", "The dipolar part is summed over the spin density of the run without spin–orbit coupling. It leaves out each atom's field on itself, taking an atom to be all the points that lie nearest to it. With touching spheres as the atoms, it would be +0.0012 meV per magnetic atom, in place of +0.0008.", "In its projected form, r²SCAN sees the spin density only along the direction that is being tested, so a tilt of the spins away from that direction has no exchange field.", "The finest k-mesh has 3,200 points. The directions' energies are summed on it by tetrahedra, which have no smearing but converge more slowly with the k-mesh. The density, the spin and orbital moments and the elements' shares have a Gaussian smearing of 0.1 eV. The PAW data and the cutoff, of 561 eV, are the defaults of the DFT code."]}, "run_times": {"this_property": ["r²SCAN single point (8 atoms, 400 k-points, spin-polarised): 21 s on 4 vCPUs (Intel Xeon).", "NumPy and SciPy, dipolar sum over the spin density: 4 s on 4 vCPUs (Intel Xeon).", "r²SCAN single point with force-theorem magnetic anisotropy, continued from the converged state (8 atoms, 400 k-points, 3,200-point k-mesh for the non-self-consistent bands, spin-polarised): 3.0 min on 4 vCPUs (Intel Xeon).", "Together these used 14 vCPU-minutes."]}}